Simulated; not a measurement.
{"fragment": "tmeda", "formula": "C6H16N2", "abbreviations": {"tmeda": "tetramethylethylenediamine, C6H16N2"}, "face": "NiSi₂(111)", "about": "Part of a network of reactions for the thermal atomic layer deposition of NiSi2 on itself. The slab was cut from the crystal at rev-vdW-DF2's lattice (a = 5.437 Å), and is 10.9 Å thick, with its lowest 50% of atoms held and Si outermost. In rev-vdW-DF2 it had the lowest surface energy of 18 endings of 9 low-index faces that aren't polar, each in its smallest cell, at chemical potentials midway between those of the film's equilibria with its two neighbouring solids. In rev-vdW-DF2's tests of this slab with Cl, CO and an adatom, a finer k-mesh than the energies' moved an energy of adsorption by up to 0.02 eV (2.5%), a wider cell (where the site was the same) by 0.009 eV (1.1%), and more held layers by 0.01 eV (1.2%), where the percentages are of those energies' mean size.", "method": "Plane-wave PAW DFT. rev-vdW-DF2 made the structures and vibrations, from starts that learned potentials proposed, and r²SCAN+rVV10, optB88-vdW and RPBE are single points on those structures. optB88-vdW is close kin to rev-vdW-DF2, so their agreement shows little, and RPBE has no dispersion, so it binds large fragments too weakly. A star marks what is adsorbed. Each fragment is alone in its cell on a clean face, where a film that grows is crowded and rough. Energies are electronic, with no zero-point energy unless they say so. The slab is Ni36Si72, with its lowest 54 atoms held, in a cell of 1.15 nm² by 30 Å, with a dipole correction. Its k-mesh is 2×2 shifted for structures and 3×3 shifted for energies, which are extrapolated from a Gaussian smearing of 0.2 eV. Each energy had a search for lower electronic states. rev-vdW-DF2's also tested for a magnet, and the other methods have spin only where it found one. Free molecules and solids were relaxed in rev-vdW-DF2 too, in cells and meshes of their own, and each method has one cutoff for them and the slab. Atoms count as bonded within 1.22 times the sum of their covalent radii plus 0.1 Å, and hollows of different stacking aren't told apart. Wavenumbers are with the slab held still, so by the reduced mass the stretch of a bond to one of its atoms is too low, by up to about half where that atom is much the lighter.", "search": "The learned potential PET-MAD relaxed 112 starts, which were made by docking it at random sites. It then tried 96 changes to the lowest. Another learned potential relaxed 144 more starts. DFT relaxed 2 of the proposed structures.", "known_errors": ["Against 9 binding energies of H, O and small molecules on Ru, Rh and Ir, derived from measurements, the mean absolute error was 0.33 eV (29% of the mean size) in rev-vdW-DF2, 0.49 (43%) in r²SCAN+rVV10, 0.33 (29%) in optB88-vdW and 0.29 (25%) in RPBE. In rev-vdW-DF2, all of them were too strong. RPBE's error is mostly that of NH₃ and two alkanes, which it binds too weakly or not at all. In rev-vdW-DF2, 7 differences between them of over 0.2 eV (0.61 on average) were 25% off, and 100% had the right sign. So rev-vdW-DF2 missed our pass mark (0.2 eV and 25%, with differences under 50% off and 85% right in sign). Trends between faces are barely tested. No measured case had a halogen, a precursor or a large ligand, or was on Mo or a compound.", "A random 75 early fragments were searched again, about three times as hard and from another seed. In rev-vdW-DF2 that found a state over 0.1 eV lower (3% of a mean formation energy) in 6 of them, by at most 0.8 eV. The larger ones among them had had about 50 to 65 starts on PET-MAD, where later ones have 112."], "adsorption_energy_eV": {"reaction": "tmeda(g) → tmeda*", "rev-vdW-DF2": -1.52, "r²SCAN+rVV10": -1.73, "optB88-vdW": -1.59, "RPBE": 0.17, "range": "1.90 eV, 152% of their mean size (0.21 eV without RPBE)", "signs": "differ, but only by RPBE's"}, "formation_energy_eV": {"reaction": "6 CH4(g) + 2 NH3(g) → tmeda* + 7 H2(g)", "rev-vdW-DF2": 4.23, "r²SCAN+rVV10": 4.75, "optB88-vdW": 4.12, "RPBE": 7.33, "range": "3.21 eV, 63% of their mean size (0.63 eV without RPBE)", "signs": "agree"}, "desorption": {"about": "Whole, by detailed balance with an ideal gas, assuming that every collision sticks with no barrier, on 15 sites a nm². It may react sooner. The adsorbate's atoms vibrate harmonically on a rigid slab, with imaginary modes and those under 50 cm⁻¹ raised to that, which understates the entropy of what is loosely bound.", "°C": [200, 300, 400], "rev-vdW-DF2_zero_point_change_on_adsorbing_eV": 0.1, "free_energy_of_adsorption_at_10_Pa_eV": {"rev-vdW-DF2": [0.02, 0.32, 0.62], "r²SCAN+rVV10": [-0.18, 0.11, 0.41], "optB88-vdW": [-0.04, 0.25, 0.55]}, "log10_rate_constant_per_s": {"rev-vdW-DF2": [4.1, 6.7, 8.4], "r²SCAN+rVV10": [1.9, 4.8, 6.9], "optB88-vdW": [3.4, 6.1, 7.9], "range": [2.2, 1.9, 1.5]}, "unbound_at_this_structure_or_too_weakly_bound_for_a_rate_in": ["RPBE"]}, "in_rev-vdW-DF2": {"bonded": "N to 1 Si (×2)", "bonds_to_the_slab_Å": {"N5–Si(s)": [2.27], "N16–Si(s)": [2.14]}, "own_bonds_Å": {"C1–N5": 1.48, "N5–C6": 1.48, "N5–C10": 1.48, "C10–C13": 1.53, "C13–N16": 1.5, "N16–C17": 1.48, "N16–C21": 1.48}, "bader_charge_e": 0.01, "bader_charges_e": {"C1": 0.29, "N5": -1.02, "C6": 0.28, "C10": 0.29, "C13": 0.27, "N16": -1.07, "C17": 0.27, "C21": 0.28}, "work_function_eV": {"clean": 4.74, "with_it": 2.88}, "largest_move_of_a_slab_atom_Å": 0.04, "wavenumbers_cm-1": "71 79 87 112 135 147 188 200 212 238 261 270 301 306 315 345 409 430 446 482 504 765 790 845 967 979 1005 1016 1039 1059 1074 1087 1132 1139 1169 1174 1220 1231 1270 1311 1341 1379 1387 1400 1410 1411 1418 1421 1422 1427 1435 1442 1444 1447 1451 1460 2886 2890 2898 2904 2910 2918 2930 2952 2987 2992 2999 3006 3032 3032 3033 3035", "poses_and_their_eV_above_it_on_the_structures_mesh": [["N to 1 Si (×2)", 0.0], ["N to 1 Si", 0.28]], "structure_Å": "C1 0.00 0.00 2.89; H2 -0.63 -0.82 2.53; H3 1.03 -0.20 2.56; H4 -0.03 0.05 4.00; N5 -0.44 1.28 2.31; C6 0.50 2.35 2.72; H7 1.50 2.12 2.34; H8 0.52 2.44 3.82; H9 0.17 3.31 2.28; C10 -1.80 1.69 2.73; H11 -1.75 2.05 3.77; H12 -2.05 2.55 2.09; C13 -2.85 0.60 2.58; H14 -2.97 0.05 3.53; H15 -2.55 -0.15 1.82; N16 -4.20 1.09 2.17; C17 -5.21 0.10 2.60; H18 -6.19 0.36 2.17; H19 -4.92 -0.90 2.25; H20 -5.29 0.10 3.70; C21 -4.56 2.41 2.74; H22 -5.61 2.62 2.48; H23 -4.45 2.40 3.83; H24 -3.95 3.21 2.29; Si(s) -0.40 1.18 0.04; Si(s) -4.23 1.18 0.03"}, "run_times": ["a search for a fragment's poses with the learned potential PET-MAD (132 atoms): 947 s on 16 vCPUs (Intel Xeon).", "relaxations with a learned potential, and not DFT (132 atoms): 35 s on one shared H100.", "rev-vdW-DF2 relaxation of a slab, 3 runs (108 to 132 atoms): 33 to 1,058 s each on 16 vCPUs (AMD EPYC, Intel Xeon).", "rev-vdW-DF2 single point on a slab, with a search for lower electronic states, 3 runs (108 to 132 atoms): 26 to 335 s each on 16 vCPUs (AMD EPYC).", "r²SCAN+rVV10 single point on a slab, with a search for lower electronic states, 2 runs (108 to 132 atoms): 154 to 197 s each on 16 vCPUs (AMD EPYC).", "optB88-vdW single point on a slab, with a search for lower electronic states, 2 runs (108 to 132 atoms): 47 to 155 s each on 16 vCPUs (AMD EPYC).", "RPBE single point on a slab, with a search for lower electronic states, 2 runs (108 to 132 atoms): 34 to 50 s each on 16 vCPUs (AMD EPYC).", "rev-vdW-DF2 force constants of an adsorbate by finite differences in the DFT code, 4 runs (132 atoms): 592 to 921 s each on 16 vCPUs (AMD EPYC, Intel Xeon)."]}